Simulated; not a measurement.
{"step": "Si2Cl6* → SiCl2SiCl3* + Cl*", "face": "δ-Ni₂Si(100)", "about": "Part of a network of reactions for the thermal atomic layer deposition of Ni2Si on itself. The slab was cut from the crystal at rev-vdW-DF2's lattice (a = 5.016, b = 3.715, c = 7.040 Å), and is 6.9 Å thick, with its lowest 44% of atoms held and Ni outermost. In rev-vdW-DF2 it had the lowest surface energy, by only 1 to 3%, of 57 endings of 9 low-index faces that aren't polar, each in its smallest cell, at chemical potentials midway between those of the film's equilibria with its two neighbouring solids. In rev-vdW-DF2's tests of this slab with Cl, CO and an adatom, a finer k-mesh than the energies' moved an energy of adsorption by up to 0.007 eV (0.5%), a wider cell (where the site was the same) by 0.009 eV (0.7%), and more held layers by 0.07 eV (5.0%), where the percentages are of those energies' mean size. The film is taken to be this form of the crystal, though it may grow in another, or be amorphous.", "method": "Plane-wave PAW DFT in our DFT code. rev-vdW-DF2 made the structures and vibrations, from starts that learned potentials proposed, and r²SCAN+rVV10, optB88-vdW and RPBE are single points on those structures. optB88-vdW is close kin to rev-vdW-DF2, so their agreement shows little, and RPBE has no dispersion, so it binds large fragments too weakly. A star marks what is adsorbed. Each fragment is alone in its cell on a clean face, where a film that grows is crowded and rough. Energies are electronic, with no zero-point energy unless they say so. The slab is Ni48Si24, with its lowest 32 atoms held, in a cell of 1.05 nm² by 25 Å, with a dipole correction. Its k-mesh is 2×2 shifted for structures and 3×3 for energies, which are extrapolated from a Gaussian smearing of 0.2 eV. Each energy had a search for lower electronic states. rev-vdW-DF2's also tested for a magnet, and the other methods have spin only where it found one. Wavenumbers are with the slab held still, so by the reduced mass the stretch of a bond to one of its atoms is too low, by up to about half where that atom is much the lighter. Reactants and products are each at their lowest found, and apart, from runs that aren't among those timed here. For a metal complex that any cycle doses, a whole silane, H2, O2, O3 and N2O, that is only among the forms in which it lands from the gas. Free molecules and solids were relaxed in rev-vdW-DF2 too, in cells and meshes of their own, and each method has one cutoff for them and the slab. Atoms count as bonded within 1.22 times the sum of their covalent radii plus 0.1 Å, and hollows of different stacking aren't told apart.", "search": "The learned potential PET-MAD began 18 scans and 40 guesses with the bonds half made, and refined the lowest, which it also tried at 24 other places. Another learned potential climbed from 32 copies of the lowest tops. DFT tried 3 of the lowest paths, and a lower one may exist. Moves between sites and conformers are taken to be faster than the step. One calculator jumped between all these structures, which is the likely cause of any warning on its trajectory's energy.", "known_errors": ["Against 15 barriers of small molecules on Ru, Rh, Ir and NiAl, derived from measurements (three are those of functionals that match molecular beams, one of them RPBE), the mean absolute error was 0.41 eV (46% of the mean size) in rev-vdW-DF2, 0.50 (55%) in r²SCAN+rVV10, 0.35 (39%) in optB88-vdW and 0.16 (18%) in RPBE. On average rev-vdW-DF2 put the 7 from the gas 0.56 eV (77%) too low, the 5 splittings on the surface 0.29 eV (31%) too low and the 3 recombinations 0.28 eV (22%) too high. In rev-vdW-DF2, 29 differences between them of over 0.2 eV (0.87 on average) were 58% off, and 86% had the right sign. So rev-vdW-DF2 missed our pass mark (0.2 eV and 25%, with differences under 50% off and 85% right in sign). RPBE met it. Trends between faces are barely tested. No measured case had a halogen, a precursor or a large ligand, or was on Mo or a silicide.", "A random 162 steps were searched again on PET-MAD alone, about three times as hard and from another seed. In rev-vdW-DF2 its top was over 0.1 eV lower (about 14% of a typical barrier) in 24, and that much higher in 11. Only 10 of the lower ones were converged saddles that lead to the products, and those were at most 0.5 eV lower.", "As a test of the program alone, VASP made r²SCAN+rVV10 single points on the same structures for 1099 steps of smaller fragments without spin. Its barriers differed from our DFT code's by a mean 0.004 eV (0.6% of their mean size), and by at most 0.03."], "outcome": "The top is a saddle that was converged on DFT's forces, with a negative curvature along its mode. DFT relaxations from its two sides gave the structures before and after it. Those could stop at 0.05 eV/Å, so either may be a shelf and no true minimum. The saddle's mode hardly changes the reacting Cl–Si distance, so it's mainly another motion, such as a turn, a slide or an approach to the slab.", "top_above_the_reactants_eV": {"rev-vdW-DF2": 0.27, "r²SCAN+rVV10": 0.32, "optB88-vdW": 0.31, "RPBE": 0.45, "range": "0.18 eV, 53% of their mean size (0.05 eV without RPBE)"}, "top_above_the_free_molecule_eV": {"rev-vdW-DF2": -0.83, "r²SCAN+rVV10": -1.02, "optB88-vdW": -0.88, "RPBE": 0.71, "range": "1.73 eV, 201% of their mean size (0.19 eV without RPBE)", "signs": "differ, but only by RPBE's"}, "reaction_energy_eV": {"rev-vdW-DF2": -1.62, "r²SCAN+rVV10": -1.72, "optB88-vdW": -1.48, "RPBE": -1.23, "range": "0.49 eV, 32% of their mean size (0.24 eV without RPBE)", "signs": "agree"}, "rates": {"about": "By transition-state theory, at kT/h over the highest in free energy of the top and the two sides, with no tunnelling, diffusion or count of equivalent paths. Where two fragments meet, a constant is per site, and is to be multiplied by both coverages. The adsorbate's atoms vibrate harmonically on a rigid slab, with imaginary modes and those under 50 cm⁻¹ raised to that, which understates the entropy of what is loosely bound.", "°C": [200, 300, 400], "forward": {"rev-vdW-DF2_zero_point_change_to_the_top_eV": -0.01, "rev-vdW-DF2_prefactor_over_the_top_at_300_°C_per_s": "1.6e+12", "log10_rate_constant_per_s": {"rev-vdW-DF2": [9.5, 10.0, 10.3], "r²SCAN+rVV10": [8.9, 9.5, 9.9], "optB88-vdW": [9.1, 9.6, 10.0], "RPBE": [7.6, 8.4, 9.0], "range": [1.9, 1.6, 1.3], "range_without_RPBE": [0.6, 0.5, 0.4]}}, "backward": {"rev-vdW-DF2_zero_point_change_to_the_top_eV": 0.01, "rev-vdW-DF2_prefactor_over_the_top_at_300_°C_per_s": "4.3e+12", "log10_rate_constant_per_s": {"rev-vdW-DF2": [-7.6, -4.1, -1.6], "r²SCAN+rVV10": [-9.2, -5.4, -2.7], "optB88-vdW": [-6.5, -3.1, -0.8], "RPBE": [-5.3, -2.2, 0.0], "range": [3.9, 3.2, 2.7], "range_without_RPBE": [2.7, 2.3, 1.9]}}, "from_the_gas": {"about": "Of an ideal gas that is trapped at every collision, and then either leaves or takes this step, on 15 sites a nm².", "collisions_per_site_and_s_at_10_Pa": [4900.0, 4500.0, 4100.0], "log10_chance_per_collision": {"rev-vdW-DF2": [0.0, 0.0, -0.1], "r²SCAN+rVV10": [0.0, 0.0, 0.0], "optB88-vdW": [0.0, 0.0, 0.0], "RPBE": [-13.4, -11.9, -10.8], "range": [13.4, 11.9, 10.8], "range_without_RPBE": [0.0, 0.0, 0.1]}}}, "in_rev-vdW-DF2": {"apart": {"Si2Cl6*": "Cl to 1 Ni (×2)", "Cl*": "Cl to 2 Ni", "SiCl2SiCl3*": "Si to 2 Ni; Cl to 1 Ni (×3)"}, "along_the_path": {"before": {"eV_against_the_top_on_the_structures_mesh": -0.26, "parting_Cl1–Si2_Å": 2.1, "bonded": "Cl to 1 Ni (×2)"}, "top": {"eV_against_the_top_on_the_structures_mesh": 0.0, "parting_Cl1–Si2_Å": 2.1, "bonded": "Cl to 1 Ni (×3)"}, "after": {"eV_against_the_top_on_the_structures_mesh": -1.26, "parting_Cl1–Si2_Å": 3.29, "bonded": "Cl to 1 Ni and 1 Si; Si to 2 Ni; Cl to 1 Ni (×2)"}}, "at_the_top": {"bonds_to_the_slab_Å": {"Cl1–Ni(s)": [2.29], "Cl3–Ni(s)": [2.39], "Cl6–Ni(s)": [2.29]}, "own_bonds_Å": {"Cl1–Si2": 2.1, "Si2–Cl3": 2.11, "Si2–Cl4": 2.09, "Si2–Si5": 2.37, "Si5–Cl6": 2.09, "Si5–Cl7": 2.05, "Si5–Cl8": 2.04}, "bader_charge_e": -0.15, "bader_charges_e": {"Cl1": -0.69, "Si2": 1.97, "Cl3": -0.68, "Cl4": -0.71, "Si5": 2.09, "Cl6": -0.7, "Cl7": -0.71, "Cl8": -0.72}, "work_function_eV": {"clean": 4.95, "with_it": 4.57}, "d_band_centre_of_the_bonded_atoms_when_clean_eV": -1.44, "largest_move_of_a_slab_atom_Å": 0.37, "wavenumbers_cm-1": "98i 27 28 45 48 57 76 90 103 112 124 142 166 177 209 221 227 295 392 464 506 517 552 566", "structure_Å": "Cl1 0.00 0.00 2.30; Si2 1.82 0.95 2.75; Cl3 2.58 2.77 1.99; Cl4 1.35 1.65 4.66; Si5 3.57 -0.58 3.18; Cl6 3.22 -2.46 2.32; Cl7 3.71 -0.95 5.19; Cl8 5.37 0.16 2.52; Ni(s) 0.78 0.29 0.16; Ni(s) 2.52 2.16 -0.32; Ni(s) 3.44 -2.26 0.05"}}, "notes": ["Si2Cl6* is taken as it lands from the gas, with no full bond from its Si to the slab. A form with one may be much lower, and may be the one in which it lands on another face.", "In RPBE the reactant lies above the free molecule at this structure, so that method's rates here mean little."], "doubts": ["Some of these results are doubtful; see the notes after them."], "notes_on_the_results": {"doubts": ["SiCl2SiCl3* has a pose 0.53 eV lower in rev-vdW-DF2 that counts as broken, though its Si–Si distance is only 3.23 Å, so its energy depends on where a bond is taken to end."]}, "run_times": ["a search for a fragment's poses with the learned potential PET-MAD (80 atoms): 563 s on 16 vCPUs (AMD EPYC).", "a search for a step's saddles with the learned potential PET-MAD (80 atoms): 1,544 s on 16 vCPUs (AMD EPYC).", "rev-vdW-DF2 search for a saddle and its ends in our DFT code, with the learned potential PET-MAD choosing the steps, 2 runs (80 atoms): 332 to 546 s each on 16 vCPUs (AMD EPYC).", "rev-vdW-DF2 relaxation of a slab in our DFT code (72 atoms): 23 s on 16 vCPUs (AMD EPYC).", "rev-vdW-DF2 single point on a slab in our DFT code, with a search for lower electronic states, 3 runs (72 to 80 atoms): 17 to 344 s each on 16 vCPUs (AMD EPYC).", "r²SCAN+rVV10 single point on a slab in our DFT code, with a search for lower electronic states, 2 runs (72 to 80 atoms): 100 to 123 s each on 16 vCPUs (AMD EPYC).", "optB88-vdW single point on a slab in our DFT code, with a search for lower electronic states, 2 runs (72 to 80 atoms): 37 to 74 s each on 16 vCPUs (AMD EPYC).", "RPBE single point on a slab in our DFT code, with a search for lower electronic states, 2 runs (72 to 80 atoms): 30 to 49 s each on 16 vCPUs (AMD EPYC).", "searches for saddles and their ends with a learned potential, and not DFT (80 atoms): 30 s on one shared H100.", "rev-vdW-DF2 force constants of an adsorbate by finite differences in our DFT code, 2 runs (80 atoms): 268 to 370 s each on 16 vCPUs (AMD EPYC)."]}